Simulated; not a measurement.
{"formula": "Na2LiB5P2O14", "space_group": "P2_1/m", "property": "orbital make-up of the electronic states", "method": {"name": "r²SCAN, with Löwdin's projections of the states", "program": "our DFT code", "known_error": "In our tests on 61 crystals, our DFT code and VASP agreed within 0.05 eV on a centre and 1 point on a share nine times in ten, but another choice of orbitals often changes a share by 10 to 60% of itself, and typically moves a centre by 0.1 eV, or by 0.3 for an early metal's d and 0.7 for a metal's p."}, "notes": ["Our DFT code projects the states on free atoms' orbitals, made orthogonal by Löwdin's method, and our own script averages over energy, so counts and shares are approximate.", "A shell's centre is the mean energy of the middle 80% of its filled states, over all its element's atoms, and its marks are the means around their 10% and 90% points. Its count includes its share of the bonds, so a formally empty shell has one too.", "What a shell has below the lowest energy that is counted, as in the 2s bands of N, O and F, is left out, so its count can be short.", "Energies are from the valence-band top, and states are counted down to −12 eV. A shell may have gaps between its marks, so its centre is a mean and needn't be a level. Weight in a distant band can pull a mark far out, and the centre too.", "The shares of the highest filled and the lowest empty state are means over any states that are degenerate with them. Those within 0.3 eV can differ, since a flatter band nearby can outweigh that state.", "The remaining notes are on the crystal's structure and ground state.", "The gap in r²SCAN is typically 20 to 30% too narrow, by our tests."], "caution": "Some of these results are doubtful; see the notes after them.", "values": {"filled_shells": {"B 2p": {"electrons_per_atom": 1.1, "centre_eV": -5.57, "lower_mark_eV": -8.2, "upper_mark_eV": -2.5}, "P 3p": {"electrons_per_atom": 1.1, "centre_eV": -5.46, "lower_mark_eV": -8.2, "upper_mark_eV": -2.3}, "O 2p": {"electrons_per_atom": 5.0, "centre_eV": -3.09, "lower_mark_eV": -7.5, "upper_mark_eV": -0.7}}, "shares_within_0.3_eV_of_the_valence_band_top_percent": {"O 2p": 99, "the rest": 1}, "shares_within_0.3_eV_of_the_conduction_band_bottom_percent": {"B 2p": 3, "O 2p": 2, "P 3p": 1, "the rest": 93}, "shares_of_the_highest_filled_state_percent": {"O 2p": 99, "the rest": 1}, "shares_of_the_lowest_empty_state_percent": {"B 2p": 2, "O 2p": 1, "P 3p": 1, "the rest": 96}}, "structure": {"cell": {"a": 8.214, "b": 9.209, "c": 8.348, "beta": 115.82}, "sites": [["Na", "2e", 0.1038, 0.25, 0.0366], ["Na", "2e", 0.3399, 0.25, 0.4615], ["Li", "2e", 0.5148, 0.25, 0.2156], ["B", "2e", 0.1094, 0.25, 0.6989], ["B", "2e", 0.4475, 0.25, 0.8491], ["B", "2e", 0.7658, 0.25, 0.0443], ["B", "2e", 0.7787, 0.25, 0.596], ["B", "2e", 0.9154, 0.25, 0.3833], ["P", "4f", 0.3479, 0.5575, 0.2281], ["O", "2e", 0.0887, 0.25, 0.5248], ["O", "2e", 0.2717, 0.25, 0.8428], ["O", "2e", 0.5864, 0.25, 0.0277], ["O", "2e", 0.766, 0.25, 0.4156], ["O", "2e", 0.911, 0.25, 0.2198], ["O", "2e", 0.9617, 0.25, 0.7316], ["O", "4f", 0.202, 0.6185, 0.0495], ["O", "4f", 0.317, 0.618, 0.387], ["O", "4f", 0.3453, 0.1045, 0.2327], ["O", "4f", 0.4659, 0.1184, 0.7482]], "relaxed_in": "r²SCAN", "starting_structure": "a calculated one from the Materials Project"}, "ground_state": {"method": "r²SCAN", "program": "our DFT code", "energy_above_hull_meV_per_atom": 0, "magnetic_order": "none"}, "notes_on_the_results": {"notes": ["The rest of the states lies in shells that aren't named, such as most elements' outer s, or in no orbital, as between the atoms. At the conduction-band bottom it is so large that the named shells are a poor description. Most metals' empty p shells aren't projected on, so their neighbours' counts and shares take in part of that weight."]}, "run_times": {"this_property": ["Our DFT code, r²SCAN single point with density of states (48 atoms, 48 k-points, 384-point k-mesh for the density of states): 1.8 min on 16 vCPUs (AMD EPYC)."]}}